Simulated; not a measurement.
{"molecule": "Sb(OH)2", "what": "The cross section and rate for the ionisation of dihydroxoantimony by electrons, with its polarisability, in the gas", "formula": "H2O2Sb", "ligands": {"OH": "hydroxo"}, "about": "Each species is calculated as one molecule in vacuum, in its lowest form found. Molecules are chosen to fill series, and some have never been made.", "series": ["The ions of M(OH)2, in the gas", "The ions of SbX2, in the gas", "The ions of Sb(OH)ₙ, in the gas"], "method": {"structure": "The lowest form found of the neutral, a doublet, from starts that the learned potential OrbMol-v2 proposed. It was relaxed in ωB97X-D3(BJ), in PySCF.", "cross_section": "The binary-encounter-Bethe (BEB) model of Kim and Rudd (Phys. Rev. A 50, 3954), a formula with no fitted constant, on the binding and kinetic energies of Hartree–Fock orbitals from PySCF 2.15.1. Those are in def2-TZVP. The level with the largest share (93%) of the orbital that ωB97X-D3(BJ)'s ion lacks is moved to ωB97M-V's vertical ionisation energy, as is any that lies above that, and the others keep Hartree–Fock's energies, which are often too deep. The rates depend strongly on those levels, so they're rougher than the peak. It's the total over all the ions that a collision gives, but leaves out excitation followed by autoionisation. Orbitals of like energies are listed together. Atoms beyond Ne have that basis uncontracted, and SBKJC core potentials, after Huo and Kim (Chem. Phys. Lett. 319, 576). Ionisation from those cores is left out.", "on_G₀W₀'s_levels": "The same sum, on ωB97X-D3(BJ)'s orbitals in that basis, with their binding energies from PySCF's G₀W₀ (density-fitted, by analytic continuation), and with no level moved. Each estimates a band of the photoelectron spectrum, without spin–orbit coupling, though beyond about 20 eV a real band often breaks up into satellites. Levels that DFT puts deeper than 40 eV only keep DFT's energies, and are marked so. A level's make-up is Löwdin's, in the free atoms' orbitals. Each spin has levels of its own, which only roughly stand for the ion's multiplets.", "dipole_and_polarisability": "ωB97M-V without its VV10 term, in PySCF, with all electrons in x2c-TZVPPall and diffuse functions. The polarisability is the electronic part alone, from the dipole in small static fields."}, "checks_against_measurements": ["On 13 measured peak cross sections of main-group molecules (etchants, CO2 and halides of Si, Ga, Ge and Sn), BEB on Hartree–Fock's levels is off by a mean of 1.54 Å² (20.6%), and it misses the limits that were set beforehand (20% in values, 50% in their differences, and 85% of those with the right sign). Its mean signed error is -9.8%, and its largest is 3.71 Å². Its differences between related molecules are 38% off, and 10 of the 11 that are clearly not zero have the right sign. On those 13, BEB on G₀W₀'s levels is off by 22.7%, and misses the limits too. On 7 more (alcohols, oxides of nitrogen and C2H2), which are too few to judge, the two are off by 12.5% and 20.6%, or 16.1% and 19.5% with a rough value for SiMe4.", "The rates, and the cross sections away from the peak, aren't checked.", "On 240 measured photoelectron bands up to 20 eV, of 50 small closed-shell molecules with no metal (matched in order), G₀W₀ is off by a mean of 0.24 eV (1.6%) and at most 1.0 eV, which passes the limit of 3% that was set beforehand. On 58 measured first bands of closed shells, many with heavy atoms, G₀W₀ is off by a mean of 0.15 eV (1.3%) and at most 0.5 eV, which passes the limit of 3% that was set beforehand. Radicals' aren't checked.", "On 16 measured polarisabilities (of hydrides, halides, three metallocenes and OsO4), ωB97M-V is off by a mean of 0.31 Å³ (3.6%), which passes the limit of 6% that was set beforehand, as do its trends. It had no case like this one, so this counts as unchecked."], "vertical_ionisation_energy_eV": {"ωB97M-V": 7.91, "PBE0-D3(BJ)": 7.93, "r²SCAN-D4": 7.91, "B2GP-PLYP-D3(BJ)": 7.84, "CCSD(T)": 7.84}, "Hartree–Fock_orbitals_[binding_eV,kinetic_eV,electrons]": [[8.4, 17.9, 1, "moved to the ionisation energy"], [11.3, 31.2, 1], [12.2, 38.0, 1], [13.2, 61.4, 2], [14.0, 52.2, 2], [14.3, 52.2, 1], [14.7, 51.8, 1], [15.9, 52.7, 1], [16.3, 52.6, 1], [18.2, 48.6, 2], [19.8, 34.9, 1], [20.7, 29.7, 1], [35.5, 71.7, 3], [36.0, 69.0, 1], [559.2, 794.5, 4]], "BEB_cross_section_Å²": {"8 eV": 0.0135, "10 eV": 0.343, "12 eV": 0.669, "15 eV": 1.41, "20 eV": 2.94, "30 eV": 5.23, "50 eV": 7.09, "70 eV": 7.53, "100 eV": 7.39, "200 eV": 5.97, "500 eV": 3.56, "1000 eV": 2.18}, "its_peak": {"eV": 76, "Å²": 7.55}, "BEB_rate_coefficient_for_Maxwellian_electrons_m³_per_s": {"kT = 2 eV": {"value": 3.8e-16, "with_the_methods'_highest_and_lowest_ionisation_energies": [3.8e-16, 4e-16]}, "kT = 3 eV": {"value": 2.3e-15, "with_the_methods'_highest_and_lowest_ionisation_energies": [2.2e-15, 2.3e-15]}, "kT = 5 eV": {"value": 1.2e-14, "with_the_methods'_highest_and_lowest_ionisation_energies": [1.2e-14, 1.2e-14]}, "kT = 10 eV": {"value": 5.5e-14, "with_the_methods'_highest_and_lowest_ionisation_energies": [5.5e-14, 5.5e-14]}}, "on_G₀W₀'s_levels": {"G₀W₀_levels_[binding_eV,kinetic_eV,electrons,make-up]": [[8.0, 20.6, 1, "83% Sb 5p"], [10.9, 45.0, 1, "63% O 2p, 20% Sb 5s"], [11.4, 48.8, 1, "70% O 2p"], [11.6, 62.5, 2, "97% O 2p"], [12.5, 44.4, 1, "71% O 2p"], [12.7, 52.6, 1, "85% O 2p"], [12.8, 45.6, 1, "74% O 2p"], [13.1, 50.8, 1, "81% O 2p"], [14.4, 53.5, 1, "69% O 2p"], [14.8, 53.2, 1, "65% O 2p"], [16.8, 49.5, 2, "70% O 2p"], [18.5, 31.7, 1, "50% O 2p, 41% Sb 5s"], [19.0, 28.5, 1, "49% Sb 5s, 43% O 2p"], [30.6, 71.2, 4, "74% O 2s"], [522.8, 793.9, 4, "100% O 1s", "DFT's"]], "BEB_cross_section_Å²": {"8 eV": 0.0014, "10 eV": 0.3, "12 eV": 0.665, "15 eV": 1.7, "20 eV": 3.51, "30 eV": 6.0, "50 eV": 8.05, "70 eV": 8.5, "100 eV": 8.3, "200 eV": 6.67, "500 eV": 3.96, "1000 eV": 2.41}, "its_peak": {"eV": 74, "Å²": 8.51}, "BEB_rate_coefficient_for_Maxwellian_electrons_m³_per_s": {"kT = 2 eV": 3.9e-16, "kT = 3 eV": 2.5e-15, "kT = 5 eV": 1.4e-14, "kT = 10 eV": 6.3e-14}, "agreement": "Its first level, at 7.99 eV, is 1% above ωB97M-V's vertical ionisation energy without its spin–orbit shift. Its peak is 13% above that on Hartree–Fock's levels, and its rate at kT = 3 eV is 10% above theirs."}, "in_ωB97M-V": {"dipole_moment_D": 0.21, "mean_polarisability_Å³": 7.47}, "atoms_in_ωB97X-D3(BJ)_Å": "Sb 0.000 0.000 0.000; O -0.720 0.990 -1.530; H -0.487 1.924 -1.527; O -0.681 1.191 1.399; H -1.612 1.410 1.291", "run_times": ["ωB97X-D3(BJ) relaxations of a neutral species, with its vibrations, and its single points in four functionals and with spin–orbit coupling, and its ions at that structure, its Hartree–Fock orbitals and its dipole in small fields, in PySCF (5 atoms): 196 s on 4 vCPUs (AMD EPYC).", "ωB97X-D3(BJ) single points of a neutral and its cation, with the neutral's Hartree–Fock orbitals and G0W0 levels, in PySCF (5 atoms): 27 s on 4 vCPUs (AMD EPYC)."]}